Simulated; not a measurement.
{"formula": "CuAlCl4", "space_group": "P-42c", "property": "second-order optical susceptibility", "method": {"name": "r²SCAN perturbation theory to third order, for the electrons at low frequency with the ions held", "program": "The DFT code, with our own scripts for the figures over directions", "known_error": "In our tests on 17 crystals with gaps over 1.5 eV in r²SCAN, a main entry was typically 15% from the one measured with infrared light and at worst 3 times it, in NaNO₂, and small entries were far rougher."}, "notes": ["The response has local fields but no excitons, and keeps r²SCAN's own gap, which is about 3.1 eV on its k-mesh, though a mesh can miss the band edges.", "d is half of χ⁽²⁾, in Voigt's notation with x, y and z along a, b and c. Symmetry, and Kleinman's at low frequency, gives the entries that aren't listed, and all change sign in the inverted crystal.", "A powder's d is Kurtz and Perry's root mean square over orientations, which ignores phase matching. The largest d is a size, without its sign.", "Miller's ratio is the powder's d over the cube of the mean linear susceptibility.", "Copper's filled 3d levels lie too high in r²SCAN, which often makes the gap far too narrow, so the electrons' response may be several times too large.", "The remaining notes are on the crystal's structure and ground state.", "r²SCAN puts Cu's and Ag's filled d levels too high, so such a compound's gap is typically 1 to 2 eV too narrow, and can close."], "values": {"powder_d_pm_per_V": 0.9, "largest_d_with_pump_and_harmonic_polarised_alike_pm_per_V": 1.23, "light_polarised_for_that_d": "at θ = 55° from z and φ = 45° from x", "d_pm_per_V": {"d14": -1.07}, "refractive_indices_for_light_polarised": {"across c": 1.693, "along c": 1.732}, "miller_ratio_pm_per_V": 0.129}, "structure": {"cell": {"a": 5.432, "c": 10.016}, "sites": [["Cu", "2e", 0, 0, 0], ["Al", "2b", 0.5, 0, 0.25], ["Cl", "8n", 0.2329, 0.2711, 0.6278]], "relaxed_in": "r²SCAN", "starting_structure": "a calculated one from the Materials Project"}, "ground_state": {"method": "r²SCAN", "program": "dft", "energy_above_hull_meV_per_atom": 0, "magnetic_order": "none"}, "run_times": {"this_property": ["r²SCAN DFPT Raman tensors and χ⁽²⁾ with their ground state (12 atoms, 18 k-points, 75-point k-mesh for the density and further k-points of its own for the field's response): 23 s on 16 vCPUs (AMD EPYC)."]}}